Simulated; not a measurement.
{"formula": "K2ZnH4", "space_group": "Pnma", "property": "electric field gradients and quadrupole couplings", "method": {"name": "r²SCAN", "program": "dft", "known_error": "In our tests on 74 crystals, 83 quadrupole couplings of various elements lay typically 10% from the measured ones, and within 25% four times in five, though small ones can be far off."}, "notes": ["The gradients are for atoms at rest. Vzz is the tensor's principal value of largest size. A coupling is the size of eQVzz/h, for the isotope's tabulated quadrupole moment Q (Stone, IAEA, INDC(NDS)-0833, 2021). A site's number counts its element's sites in the structure's order.", "Our tests had no ²H.", "The remaining notes are on the crystal's structure and ground state.", "The gap in r²SCAN is typically 20 to 30% too narrow, by our tests."], "values": {"sites": {"K1": {"Vzz_1e21_V_per_m2": -0.6, "asymmetry": 0.66, "isotope": "39K", "quadrupole_coupling_size_MHz": 0.876, "highest_NQR_line_MHz": 0.469}, "K2": {"Vzz_1e21_V_per_m2": 0.51, "asymmetry": 0.24, "isotope": "39K", "quadrupole_coupling_size_MHz": 0.739, "highest_NQR_line_MHz": 0.373}, "Zn": {"Vzz_1e21_V_per_m2": 0.85, "asymmetry": 0.52, "Vzz_axis": "along c", "isotope": "67Zn", "quadrupole_coupling_size_MHz": 2.52, "highest_NQR_line_MHz": 0.721}, "H1": {"Vzz_1e21_V_per_m2": 0.7, "asymmetry": 0.01, "isotope": "2H", "quadrupole_coupling_size_MHz": 0.049, "highest_NQR_line_MHz": 0.037}, "H2": {"Vzz_1e21_V_per_m2": 0.76, "asymmetry": 0.03, "isotope": "2H", "quadrupole_coupling_size_MHz": 0.053, "highest_NQR_line_MHz": 0.04}, "H3": {"Vzz_1e21_V_per_m2": 0.74, "asymmetry": 0.05, "isotope": "2H", "quadrupole_coupling_size_MHz": 0.051, "highest_NQR_line_MHz": 0.039}}}, "structure": {"cell": {"a": 7.74, "b": 5.769, "c": 10.156}, "sites": [["K", "4c", 0.0159, 0.25, 0.186], ["K", "4c", 0.3411, 0.25, 0.9064], ["Zn", "4c", 0.2621, 0.25, 0.5813], ["H", "4c", 0.194, 0.25, 0.4276], ["H", "4c", 0.4729, 0.25, 0.5906], ["H", "8d", 0.1842, 0.0181, 0.6534]], "relaxed_in": "r²SCAN", "starting_structure": "a calculated one from the Materials Project"}, "ground_state": {"method": "r²SCAN", "program": "dft", "energy_above_hull_meV_per_atom": 0, "magnetic_order": "none"}, "run_times": {"this_property": ["r²SCAN single point with electric field gradients (28 atoms, 90 k-points): 6 s on 16 vCPUs (AMD EPYC)."]}}